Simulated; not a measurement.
{"property": "hyperfine couplings of a paramagnetic defect, as ESR and ENDOR would see them", "host": "zinc-blende GaAs", "formula": "GaAs", "defect": "Sn on a site of Ga next to a vacancy of As", "symbol": "Sn_Ga–v_As", "charge": 1, "spin_S": "1/2", "method": "Every coupling is calculated by DFT, and not measured, in the plane-wave PAW program VASP 6.6.1 (a patched build), with the tensors as in Szász, Hornos, Marsman and Gali (Phys. Rev. B 88, 075202). Each is under its method's name: the screened hybrid HSE06; DD-PBE0, an unscreened hybrid with a share of 1/ε∞ = 0.086 of exact exchange (with ε∞ from r²SCAN in our DFT code); the meta-GGA r²SCAN; or the GGA PBEsol. With less exact exchange a trapped carrier tends to spread further. The cell has 216 sites, on r²SCAN's lattice from our DFT code, with one mean-value k-point, a cutoff of 400 eV and the PAW files As_GW, Ga_GW and Sn_d_GW. The starting structure and the spin came from an earlier search over sites, shapes and spins, in r²SCAN and HSE06 in our DFT code. HSE06 relaxed it at that spin, aiming at forces under 0.05 eV/Å. Each method was then made self-consistent at that one structure and spin, from HSE06's orbitals. To show the one k-point's error, which is probably smaller in the hybrids, PBEsol was also run on a 2×2×2 Monkhorst–Pack mesh. It leaves out the frozen core's polarisation at As, Ga and Sn. No quadrupole coupling is given for Ga, as the field gradient there depends too much on the PAW file or on spin–orbit coupling. The calculation is scalar-relativistic, with no spin–orbit coupling, and so has no g shift and no orbital term. It has no vibrations either. Nuclear spins, moments and abundances are from EasySpin's table, after Stone (IAEA INDC(NDS)-0658 and 0650).", "lab_check": "For nuclei other than transition-metal guests' own, the method passed its check against 73 measured couplings of 45 centres: HSE06's median error in a coupling's size was 7%, with 65 within 30%. DD-PBE0's was 7%, r²SCAN's 10% and PBEsol's 19%. HSE06's median error in 16 measured quadrupole couplings' sizes was 8%, and 58 of 71 centres had the point group of their source's model. Signs weren't checked, and many of the measured values were read from abstracts or from others' tables. Another 8 measured centres have no finished calculation.", "known_error": "In tests in HSE06 on a few centres, the largest coupling of the atom with the most spin changed by up to 7% in a cell twice as large (5 centres, in SiC, AlN, Si₃N₄ and HfO₂), by up to 3% with a higher cutoff and finer grids (9 centres), and by under 1% when relaxed further (10). In the first two of those tests, weaker couplings changed by up to 11% and 6%. All of those were at the Γ point. For five more centres in smaller cells of InGaZnO₄, In₂O₃ and ZnO, three of them at a mean-value point, the higher cutoff and finer grids changed none by over 4%. In narrower gaps the spin reaches further, and the errors are larger: for Se⁺ in Si, in PBEsol, 512 sites on a mesh changed the nearest Si's coupling by about 20%, and a weaker one by over a factor of two. Each PAW file was tested on a few small radicals or free ions, against all-electron X2C in PySCF in the same functional, with the coupling's operator by our own code. Each isotope below has VASP's error in a for the worst test with s-like spin, and for the worst with pure p or d spin, whose a comes from polarisation alone, where there was such a test. Those errors are percentages of the all-electron HSE06 value, and a positive one lies on the side away from zero. With p or d spin, much of r²SCAN's and PBEsol's difference from HSE06 in a is this error in the core's treatment, so b and the atoms' spins compare the functionals more fairly. The field gradients weren't tested in that way. Quadrupole couplings of B, Zn, Ga, Ge and In may be somewhat off. Searching 61 defects again, with three times the random moves, found a lower state at 7 of their 183 stable charges (4%).", "definitions": "Couplings are for H = S·A·I, with the state's whole spin S, and include the sign of the isotope's magnetic moment. The isotropic part a is the contact term. The axial part b is half of the dipolar principal value of largest size, so an axial tensor has a + 2b along its axis and a − b across it. At g = 2, 28.0 MHz splits a line by 1 mT. Vzz is the electric field gradient's principal value of largest size, and η is |Vxx − Vyy|/|Vzz|. In the methods other than HSE06, b and Vzz are from the principal values whose axes lie nearest to HSE06's. An atom's spin is the net spin, in electrons, of all the space that is nearer to it than to any other atom, so a vacancy's is shared among its neighbours. The parts by angular momentum are those within its PAW sphere, which misses much of a diffuse orbital and can take in some of a neighbour's. Places are in Å from the defect's middle. They and the axes are in the Cartesian frame of the primitive cell below. A small v is a vacancy.", "notes": ["In the search this charge was never the lowest, at any Fermi level in the gap, so it would be seen only out of equilibrium, as after light or irradiation."], "structure_in_HSE06": {"in_words": "One Sn lies 0.69 Å from a 4-fold site of Ga, with 3 As at 2.71 to 2.73 Å and 1 Ga at 3.32 Å. A 4-fold site of As is empty, 1.77 Å from the Sn.", "atoms_as_element_x_y_z_spin": ["Sn 0.50 0.51 -0.52 0.09", "Ga 0.87 -1.82 1.82 0.38", "As 2.29 -0.53 -2.26 0.00", "As 2.29 2.26 0.53 0.00", "As -0.49 2.31 -2.31 0.08", "Ga -2.09 -2.12 -1.12 0.01", "Ga -2.10 1.13 2.12 0.01"]}, "spin_on_all_atoms_by_element": {"HSE06": {"As": 0.35, "Ga": 0.56, "Sn": 0.09}, "DD-PBE0": {"As": 0.37, "Ga": 0.54, "Sn": 0.09}, "r²SCAN": {"As": 0.36, "Ga": 0.55, "Sn": 0.08}, "PBEsol": {"As": 0.38, "Ga": 0.53, "Sn": 0.09}, "PBEsol on the mesh": {"As": 0.4, "Ga": 0.51, "Sn": 0.09}}, "isotopes": {"¹¹⁹Sn": {"I": "1/2", "γ/2π_MHz/T": -15.966, "natural_abundance_percent": 8.59, "tests_on_radicals": {"with s-like spin": {"all_electron_a_in_HSE06_MHz": -4108, "VASP's_error_percent": {"HSE06": -2, "r²SCAN": -3, "PBEsol": 4}}, "with pure p spin": {"all_electron_a_in_HSE06_MHz": -1134, "VASP's_error_percent": {"HSE06": -9, "r²SCAN": -22, "PBEsol": 8}}, "VASP's_error_in_b_in_HSE06_percent": 0}}, "⁶⁹Ga": {"I": "3/2", "γ/2π_MHz/T": 10.248, "Q_barn": 0.171, "natural_abundance_percent": 60.108, "tests_on_radicals": {"with s-like spin": {"all_electron_a_in_HSE06_MHz": 1783, "VASP's_error_percent": {"HSE06": 1, "r²SCAN": -4, "PBEsol": 1}}, "with pure p spin": {"all_electron_a_in_HSE06_MHz": -310, "VASP's_error_percent": {"HSE06": 6, "r²SCAN": 39, "PBEsol": 2}}, "VASP's_error_in_b_in_HSE06_percent": 3}}, "⁷⁵As": {"I": "3/2", "γ/2π_MHz/T": 7.315, "Q_barn": 0.314, "natural_abundance_percent": 100.0, "tests_on_radicals": {"with s-like spin": {"all_electron_a_in_HSE06_MHz": 1127, "VASP's_error_percent": {"HSE06": 2, "r²SCAN": -3, "PBEsol": 3}}, "with pure p spin": {"all_electron_a_in_HSE06_MHz": -25.0, "VASP's_error_percent": {"HSE06": 43, "r²SCAN": 218, "PBEsol": -30}}, "VASP's_error_in_b_in_HSE06_percent": 1}}}, "about_the_shells": "No symmetry was imposed on the runs. The approximate point group has those of the crystal's operations that keep the nearby atoms within 0.07 Å (0.2 Å in a flexible network, if its bonds match), and the main spins and their couplings within 15%, in HSE06 or on a mesh if one was run. Spins and tensors are averaged over it, since the supercell and its k-point often have less symmetry than the defect. Where they split like nuclei by more than that, the group found is too low. A shell is the nuclei of one element that lie about as far from the defect's middle and whose principal values match within about 5% of the largest, by symmetry or by chance. Its values are their mean, and its place, neighbours and axis are those of one of them. Only the defect's own atoms, those with the most spin and the most strongly coupled are given, and none that lies nearly as close to the defect's image in the next cell. The values are for one frozen structure, whose spin can be gathered on fewer atoms than ESR finds. A real centre that hops or tunnels between like distortions shows their average, and one on another of the host's sites may differ.", "approximate_point_group": "Cs", "shells": [{"nucleus": "¹¹⁹Sn", "count": 1, "role": "the defect's own", "place_Å": "0.50 0.51 -0.52", "from_the_nearest_atom_with_the_most_spin_Å": 3.32, "neighbours": "3 As at 2.71 to 2.73 Å", "spin_on_each_atom": {"HSE06": 0.088, "DD-PBE0": 0.086, "r²SCAN": 0.082, "PBEsol": 0.085, "PBEsol on the mesh": 0.089}, "spin_in_its_sphere_in_HSE06": {"s": 0.053, "p": 0.008, "d": 0.006}, "isotropic_a_MHz": {"PBEsol": -2151, "PBEsol on the mesh": -3125}, "axial_b_MHz": {"HSE06": -48.5, "DD-PBE0": -39.3, "r²SCAN": -52.9, "PBEsol": -32.2, "PBEsol on the mesh": -27.0}, "principal_values_in_HSE06_MHz": [-2690, -2593, -2496]}, {"nucleus": "⁶⁹Ga", "count": 1, "role": "the one with the most spin in HSE06", "place_Å": "0.87 -1.82 1.82", "neighbours": "3 As at 2.48 to 2.50 Å", "spin_on_each_atom": {"HSE06": 0.38, "DD-PBE0": 0.346, "r²SCAN": 0.371, "PBEsol": 0.316, "PBEsol on the mesh": 0.301}, "spin_in_its_sphere_in_HSE06": {"s": 0.128, "p": 0.164, "d": -0.001}, "isotropic_a_MHz": {"HSE06": 2019, "DD-PBE0": 1847, "r²SCAN": 1936, "PBEsol": 1699, "PBEsol on the mesh": 1564}, "axial_b_MHz": {"HSE06": 66.1, "DD-PBE0": 59.6, "r²SCAN": 67.2, "PBEsol": 52.6, "PBEsol on the mesh": 50.8}, "principal_values_in_HSE06_MHz": [2151, 1954, 1953], "axis_of_b_in_HSE06": "0.58 -0.57 0.57"}, {"nucleus": "⁷⁵As", "count": 1, "place_Å": "-0.49 2.31 -2.31", "from_the_nearest_atom_with_the_most_spin_Å": 5.99, "neighbours": "3 Ga at 2.44 to 2.46 Å and 1 Sn at 2.73 Å", "spin_on_each_atom": {"HSE06": 0.081, "DD-PBE0": 0.076, "r²SCAN": 0.083, "PBEsol": 0.072, "PBEsol on the mesh": 0.081}, "spin_in_its_sphere_in_HSE06": {"s": 0.011, "p": 0.036, "d": 0.001}, "isotropic_a_MHz": {"HSE06": 258, "DD-PBE0": 246, "r²SCAN": 259, "PBEsol": 243, "PBEsol on the mesh": 223}, "axial_b_MHz": {"HSE06": 24.7, "DD-PBE0": 22.7, "r²SCAN": 25.6, "PBEsol": 20.8, "PBEsol on the mesh": 25.1}, "principal_values_in_HSE06_MHz": [308, 235, 232], "axis_of_b_in_HSE06": "0.51 -0.61 0.61", "quadrupole_coupling_eQVzz/h_MHz": {"PBEsol": 28.1, "PBEsol on the mesh": 21.6}, "η_in_HSE06": 0.72}, {"nucleus": "⁷⁵As", "count": 2, "place_Å": "2.34 -0.53 3.34", "from_the_nearest_atom_with_the_most_spin_Å": 2.48, "neighbours": "4 Ga at 2.44 to 2.48 Å", "spin_on_each_atom": {"HSE06": 0.058, "DD-PBE0": 0.057, "r²SCAN": 0.057, "PBEsol": 0.054, "PBEsol on the mesh": 0.049}, "spin_in_its_sphere_in_HSE06": {"s": 0.005, "p": 0.023, "d": 0.002}, "isotropic_a_MHz": {"HSE06": 119, "DD-PBE0": 113, "r²SCAN": 121, "PBEsol": 112, "PBEsol on the mesh": 93.7}, "axial_b_MHz": {"HSE06": 17.0, "DD-PBE0": 16.5, "r²SCAN": 17.2, "PBEsol": 15.5, "PBEsol on the mesh": 14.1}, "principal_values_in_HSE06_MHz": [153, 104, 99.9], "axis_of_b_in_HSE06": "0.62 0.39 0.68", "quadrupole_coupling_eQVzz/h_MHz": {"HSE06": 17.6, "DD-PBE0": 19.5, "r²SCAN": 18.1, "PBEsol": 20.7, "PBEsol on the mesh": 19.0}, "η_in_HSE06": 0.92}, {"nucleus": "⁷⁵As", "count": 1, "place_Å": "-0.47 -3.31 3.31", "from_the_nearest_atom_with_the_most_spin_Å": 2.5, "neighbours": "4 Ga at 2.44 to 2.50 Å", "spin_on_each_atom": {"HSE06": 0.051, "DD-PBE0": 0.05, "r²SCAN": 0.05, "PBEsol": 0.048, "PBEsol on the mesh": 0.053}, "spin_in_its_sphere_in_HSE06": {"s": 0.005, "p": 0.019, "d": 0.002}, "isotropic_a_MHz": {"HSE06": 122, "DD-PBE0": 115, "r²SCAN": 124, "PBEsol": 110, "PBEsol on the mesh": 101}, "axial_b_MHz": {"HSE06": 14.0, "DD-PBE0": 13.6, "r²SCAN": 14.1, "PBEsol": 12.4, "PBEsol on the mesh": 15.1}, "principal_values_in_HSE06_MHz": [150, 110, 106], "axis_of_b_in_HSE06": "-0.47 -0.63 0.63", "quadrupole_coupling_eQVzz/h_MHz": {"HSE06": 18.1, "DD-PBE0": 20.1, "r²SCAN": 19.2, "PBEsol": 21.4, "PBEsol on the mesh": 17.1}, "η_in_HSE06": 0.59}, {"nucleus": "⁶⁹Ga", "count": 1, "place_Å": "0.92 -4.75 4.75", "from_the_nearest_atom_with_the_most_spin_Å": 4.15, "neighbours": "4 As at 2.45 to 2.47 Å", "spin_on_each_atom": {"HSE06": 0.026, "DD-PBE0": 0.026, "r²SCAN": 0.026, "PBEsol": 0.026, "PBEsol on the mesh": 0.024}, "spin_in_its_sphere_in_HSE06": {"s": 0.009, "p": 0.012, "d": 0.002}, "isotropic_a_MHz": {"PBEsol": 144, "PBEsol on the mesh": 108}, "axial_b_MHz": {"HSE06": 5.72, "DD-PBE0": 5.4, "r²SCAN": 6.11, "PBEsol": 4.9, "PBEsol on the mesh": 5.27}, "principal_values_in_HSE06_MHz": [147, 131, 129], "axis_of_b_in_HSE06": "0.80 -0.42 0.42"}, {"nucleus": "⁶⁹Ga", "count": 2, "place_Å": "3.76 -4.77 1.94", "from_the_nearest_atom_with_the_most_spin_Å": 4.13, "neighbours": "4 As at 2.45 to 2.46 Å", "spin_on_each_atom": {"HSE06": 0.025, "DD-PBE0": 0.025, "r²SCAN": 0.025, "PBEsol": 0.025, "PBEsol on the mesh": 0.023}, "spin_in_its_sphere_in_HSE06": {"s": 0.007, "p": 0.012, "d": 0.003}, "isotropic_a_MHz": {"HSE06": 116, "DD-PBE0": 122, "r²SCAN": 118, "PBEsol": 126, "PBEsol on the mesh": 99.5}, "axial_b_MHz": {"HSE06": 5.83, "DD-PBE0": 5.57, "r²SCAN": 6.18, "PBEsol": 5.19, "PBEsol on the mesh": 5.03}, "principal_values_in_HSE06_MHz": [128, 111, 109], "axis_of_b_in_HSE06": "0.48 -0.45 0.75"}, {"nucleus": "⁶⁹Ga", "count": 1, "place_Å": "0.92 3.74 -3.74", "from_the_nearest_atom_with_the_most_spin_Å": 7.85, "neighbours": "4 As at 2.45 to 2.46 Å", "spin_on_each_atom": {"HSE06": 0.025, "DD-PBE0": 0.025, "r²SCAN": 0.026, "PBEsol": 0.026, "PBEsol on the mesh": 0.023}, "spin_in_its_sphere_in_HSE06": {"s": 0.006, "p": 0.013, "d": 0.002}, "isotropic_a_MHz": {"PBEsol": 102, "PBEsol on the mesh": 77.0}, "axial_b_MHz": {"HSE06": 5.87, "DD-PBE0": 5.77, "r²SCAN": 6.3, "PBEsol": 5.62, "PBEsol on the mesh": 5.31}, "principal_values_in_HSE06_MHz": [107, 89.9, 88.5], "axis_of_b_in_HSE06": "0.80 0.43 -0.43"}], "agreement_between_methods": {"about": "Each is against HSE06. The overlap is 1 − Σ|s − s′|/Σ(|s| + |s′|) over all atoms, and is 1 where their spins are the same. The counts and the mean are over the shells above that have a principal value of 5 MHz or more in HSE06, and the mean is of the changes' sizes, in the principal value whose axis lies nearest to that of HSE06's largest.", "DD-PBE0": {"overlap_of_the_atoms'_spins": 0.96, "shells_with_the_same_sign_of_a": "8 of 8", "same_strongest_shell": true, "mean_change_in_the_largest_principal_value_percent": 5}, "r²SCAN": {"overlap_of_the_atoms'_spins": 0.98, "shells_with_the_same_sign_of_a": "8 of 8", "same_strongest_shell": true, "mean_change_in_the_largest_principal_value_percent": 3}, "PBEsol": {"overlap_of_the_atoms'_spins": 0.91, "shells_with_the_same_sign_of_a": "8 of 8", "same_strongest_shell": true, "mean_change_in_the_largest_principal_value_percent": 9}}, "host_crystal": {"space_group": "F-43m", "primitive_cell_Å": ["2.8340 -2.8341 0.0000", "-2.8340 0.0000 -2.8340", "2.8340 2.8341 0.0000"], "supercell_matrix": [[3, 6, 3], [3, 0, 3], [3, 0, -3]], "nearest_image_Å": 17}, "run_times": ["a rough start in PBEsol or PBEsol+U, an HSE06 relaxation, and the couplings in HSE06 and then in the three other methods, and in PBEsol on a mesh, in VASP (215 atoms): 8,982 s on 32 vCPUs (Intel Xeon)."]}